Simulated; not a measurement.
{"property": "XPS core-level shifts at a defect", "host": "monoclinic HfO₂", "formula": "HfO2", "space_group": "P2_1/c", "defect": "Ti on a site of Hf next to an interstitial N", "symbol": "Ti_Hf–N_i(+1)", "charge": 1, "series": ["Core-level shifts of Ti in monoclinic HfO₂", "Core-level shifts of N in monoclinic HfO₂", "Core-level shifts of the host's atoms around a guest on a site of Hf next to an interstitial N in monoclinic HfO₂"], "method": "Every value is calculated by DFT, and not measured, in the plane-wave PAW program VASP 6.6.1. The cell has 144 sites, on a lattice from r²SCAN in our DFT code, with one mean-value k-point, a cutoff of 410 eV and the PAW files Hf_sv_GW, N, O and Ti_sv. The start is the lowest state of this charge in an earlier search of many sites, shapes and spins, in r²SCAN and HSE06. Its relaxation is in the meta-GGA r²SCAN, as a closed shell. That state's bonds, charges and core levels are used to choose at most three atoms, within 5.5 Å of the defect. On that structure, r²SCAN, the screened hybrid HSE06 and the GGA PBEsol give each one's binding energy as the difference of two total energies (ΔSCF), without and with a whole core hole. Its electron leaves the cell, the valence electrons relax, and the atoms and the other core electrons are held. The hole has no spin, and there is no spin–orbit coupling. Such an energy holds a constant of the PAW file, so only its shift is given, from a reference in the same supercell. Our own code aligns each cell with the perfect one by its far atoms' core levels, and takes out the potential of a charged defect's images, as Kumagai and Oba's point charges (Phys. Rev. B 89, 195205) in the crystal's calculated static permittivity. Bader charges are from critic2, with the smooth valence density summed in the whole density's basins, so they can differ from all-electron ones. The warm-ups start from neutral atoms' density, which in a charged cell draws a harmless warning from VASP's mixer (BRMIX).", "definitions": "A positive shift is to a higher binding energy. It's that between two peaks of one sample, with one Fermi level, in the limit of few defects. A defect that moves the Fermi level also moves all the peaks together, which isn't counted. A charged defect's own potential is counted, with no screening by free carriers or by a nearby defect of the other sign. The initial-state part is from the Kohn–Sham core level in the ground state, and the screening part is the rest, which is negative where the electrons screen the hole better than at the reference. The final state is the one that an SCF with a closed shell reached, and there are no satellites, widths or intensities. Few atoms lie beside a dilute defect, so a shift doesn't show that its peak could be seen. A small v is a vacancy.", "lab_check": "This method missed its lab check, whose mark was a mean miss of 25%. On 36 shifts of a host's atom with one or two known bonds changed, r²SCAN's mean miss was 0.63 eV, or 56% of the measured shifts' mean size (59% in HSE06 and 52% in PBEsol). Of the 34 that were measured at 0.3 eV or more, it gave 33 the right sign and 1 almost no shift, but it gave the smaller shift of Si–H in silicon the wrong sign. All are lines of O, C, Si, Ge or As, so no metal's line was checked, and none was measured at a lone defect in a bulk crystal. They are of the same bond at a surface, at an interface or in a film, where its strain, screening and charge differ. Our shift was too large in 13 of the 14 where our defect was charged (mostly O–H), and too small in 15 of the 22 where it was neutral. On 6 shifts between two forms of a guest, mostly in heavily doped or implanted samples, r²SCAN's mean miss was 2.55 eV (89%), with every sign right. Most of that miss is from two shifts in SiO₂ between forms of opposite charge, which it made about 2.5 times too large.", "known_error": "In our tests in r²SCAN, a cell about twice as large moved 35 shifts at 16 charged defects by a mean 0.02 eV (1.5% of their mean size) and at most 0.08, and 12 shifts at 6 neutral ones by a mean 0.04 eV (6%) and at most 0.15, at a deep defect in silicon. A cutoff of 600 eV with harder PAW files for the light elements moved 20 shifts by a mean 0.01 eV (0.7%). Like atoms' core levels in the perfect cells differ by up to 0.04 eV, and mostly by under 0.01, so a shift of under 0.1 eV means little. Searching 61 defects again, with three times the random moves, found a lower state at 7 of their 183 stable charges (4%).", "lines": [{"line": "Ti 2p", "atom": "Ti1", "which": "the defect's own Ti", "neighbours_in_r²SCAN": "1 N at 2.01 Å and 7 O at 2.04 to 2.17 Å", "Bader_charge_in_r²SCAN_e": 2.22, "against": "the line of Ti_Hf(0) in the same crystal", "shift_eV": {"r²SCAN": -0.4, "HSE06": -0.54, "PBEsol": -0.36}, "agreement_between_methods": "The three methods agree on the sign. They span 0.18 eV, or 42% of their mean size.", "parts_in_r²SCAN_eV": {"initial_state": -0.24, "screening": -0.16}, "alignment_and_images_included_in_r²SCAN_eV": 0.24, "reference_sites_in_r²SCAN": [{"neighbours": "7 O at 1.89 to 2.31 Å", "Bader_charge_e": 2.32}]}, {"line": "N 1s", "atom": "N2", "which": "the defect's own N", "neighbours_in_r²SCAN": "2 O at 1.44 to 1.48 Å, 1 Ti at 2.01 Å and 2 Hf at 2.64 to 2.94 Å", "Bader_charge_in_r²SCAN_e": -0.07, "against": "the line of N_O(-1) in the same crystal", "shift_eV": {"r²SCAN": 5.68, "HSE06": 5.81, "PBEsol": 5.44}, "agreement_between_methods": "The three methods agree on the sign. They span 0.37 eV, or 7% of their mean size.", "parts_in_r²SCAN_eV": {"initial_state": 5.33, "screening": 0.35}, "alignment_and_images_included_in_r²SCAN_eV": 0.37, "reference_sites_in_r²SCAN": [{"neighbours": "4 Hf at 2.10 to 2.17 Å and 4 O at 2.57 to 2.70 Å", "Bader_charge_e": -1.7}]}, {"line": "O 1s", "atom": "O3", "which": "the O whose bonds the defect changes most, or one of several such, which is on or near a site of its own, 1.4 Å from the nearest part of the defect", "neighbours_in_r²SCAN": "1 N at 1.44 Å, 2 Hf at 2.15 to 2.39 Å and 1 Ti at 2.17 Å", "Bader_charge_in_r²SCAN_e": -0.89, "against": "the line of O on the same kind of site in the perfect crystal", "shift_eV": {"r²SCAN": 2.35, "HSE06": 2.42, "PBEsol": 2.31}, "shift_from_the_mean_line_of_all_its_sites_eV": {"r²SCAN": 2.11, "HSE06": 2.16, "PBEsol": 2.07}, "agreement_between_methods": "The three methods agree on the sign. They span 0.11 eV, or 5% of their mean size.", "parts_in_r²SCAN_eV": {"initial_state": 2.48, "screening": -0.13}, "alignment_and_images_included_in_r²SCAN_eV": 0.2, "reference_sites_in_r²SCAN": [{"share": 0.5, "neighbours": "4 Hf at 2.14 to 2.25 Å", "Bader_charge_e": -1.35, "shift_from_the_mean_eV": 0.24}, {"is_this_atom's": true, "share": 0.5, "neighbours": "3 Hf at 2.04 to 2.14 Å", "Bader_charge_e": -1.29, "shift_from_the_mean_eV": -0.24}]}], "structure_in_r²SCAN": {"shape": "One Ti lies on a 7-fold site of Hf, with 1 N at 2.01 Å and 7 O at 2.04 to 2.17 Å. One N lies between the sites, with 2 O at 1.44 to 1.48 Å, 1 Ti at 2.01 Å and 2 Hf at 2.64 to 2.94 Å. Those two atoms are 2.01 Å apart.", "largest_force_eV_per_Å": 0.03, "triplet_above_the_closed_shell_at_this_structure_and_k_point_eV": 2.72, "nearest_and_most_shifted_atoms": {"columns": "atom, x, y and z (Å from the defect's middle), Bader charge (e), and initial-state shift (eV; Hf 4f, N 1s, O 1s and Ti 2p) from its own site in the perfect crystal, or for one of the defect's own atoms from its reference", "rows": ["Ti1 0.845 -0.041 -0.541 +2.22 -0.24", "N2 -0.845 0.042 0.541 -0.07 +5.33", "O3 -0.648 1.397 0.094 -0.89 +2.48", "O4 -1.058 -0.826 -0.634 -0.90 +2.59", "O5 2.247 1.127 -1.450 -1.31 +0.29", "O6 1.375 -1.441 0.847 -1.30 +0.23", "O7 1.724 -1.485 -1.688 -1.31 +0.35", "O8 -0.013 0.630 -2.360 -1.26 +0.23", "O9 1.723 1.073 1.092 -1.32 +0.33", "O10 -0.967 0.824 2.899 -1.27 +0.19", "O11 -1.534 -2.013 1.867 -1.28 +0.12", "Hf12 -2.586 -0.363 2.484 +2.66 +0.25", "O13 -3.335 1.125 1.115 -1.35 +0.14", "Hf14 0.261 2.244 2.138 +2.65 +0.38", "Hf15 -2.281 -2.633 -0.034 +2.65 +0.44", "O16 -2.889 1.176 -1.505 -1.35 +0.29", "Hf17 -1.792 -0.324 -2.725 +2.65 +0.36", "O18 -3.308 -4.090 1.118 -1.34 +0.37"]}, "references": {"N_O(-1)": "One N lies on a 4-fold site of O, with 4 Hf at 2.10 to 2.17 Å and 4 O at 2.57 to 2.70 Å. The site of O that holds N is of kind 1 of 2, which has 4 Hf at 2.14 to 2.25 Å in the perfect crystal.", "Ti_Hf(0)": "One Ti lies on a 7-fold site of Hf, with 7 O at 1.89 to 2.31 Å."}, "primitive_cell_Å": ["5.1136 0.0000 -0.0068", "0.0000 5.1816 0.0000", "-0.8647 0.0000 5.2237"], "supercell_matrix": [[-1, 2, -1], [1, 2, 1], [2, -1, -1]], "nearest_image_Å": 12.4}, "run_times": ["r²SCAN relaxation in VASP, with core levels and a triplet's single point, 3 runs (144 to 145 atoms): 472 to 1,089 s each on 16 vCPUs (AMD EPYC).", "r²SCAN relaxation of the perfect cell in VASP, with core levels and Bader charges (144 atoms): 341 s on 16 vCPUs (AMD EPYC).", "r²SCAN single point in VASP, and its Bader charges in critic2, 4 runs (144 to 145 atoms): 270 to 400 s each on 16 vCPUs (AMD EPYC, Intel Xeon).", "r²SCAN single points without a core hole and with each, in VASP, from a semilocal warm-up, 4 runs (144 to 145 atoms): 404 to 1,479 s each on 16 vCPUs (AMD EPYC).", "HSE06 single point without a core hole, in VASP, from a semilocal warm-up, 4 runs (144 to 145 atoms): 1,096 to 2,131 s each on 16 vCPUs (AMD EPYC, Intel Xeon).", "HSE06 single point with a core hole, in VASP, from a semilocal warm-up, 7 runs (144 to 145 atoms): 1,254 to 13,012 s each on 16 vCPUs (AMD EPYC, Intel Xeon).", "PBEsol single points without a core hole and with each, in VASP, from a semilocal warm-up, 4 runs (144 to 145 atoms): 426 to 1,123 s each on 16 vCPUs (AMD EPYC).", "PBEsol single point without a core hole, in VASP, from a semilocal warm-up (144 atoms): 222 s on 16 vCPUs (AMD EPYC)."]}